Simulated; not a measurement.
{"formula": "Cu3(PO4)2", "space_group": "P-3m1", "property": "band gap", "method": {"name": "HSE06, without phonons or spin–orbit coupling", "program": "dft", "known_error": "In our tests on nine magnetic oxides of copper, HSE06's gap was always wider than the measured one, by 1.4 eV on average."}, "notes": ["The least direct gap is taken within one spin.", "Excitations within a partly filled d shell can absorb light far below this gap.", "The remaining notes are on the crystal's structure and ground state.", "r²SCAN can choose the wrong magnetic order, or give one to a crystal that really has none."], "caution": "The crystal's structure or ground state is in some doubt; see the notes after the results.", "structure": {"cell": {"a": 6.514, "c": 4.782}, "sites": [["Cu", "3e", 0.5, 0, 0], ["P", "2d", "1/3", "2/3", 0.3692], ["O", "2d", "1/3", "2/3", 0.6816], ["O", "6i", 0.2078, 0.7922, 0.2263]], "relaxed_in": "r²SCAN", "starting_structure": "a calculated one from the Open Quantum Materials Database"}, "values": {"band_gap_eV": 3.4, "gap_type": "between opposite spins", "valence_top_at": "Γ", "conduction_bottom_at": "H", "least_direct_gap_eV": 3.93, "least_direct_gap_at": "H", "sizes_of_the_largest_moments_within_atomic_spheres_μB": {"Cu": 0.75, "O": 0.11}}, "measured": ["Measured on Cu3(PO4)2 (P-1): ordered moment 0.68 μB (for Cu)."], "ground_state": {"method": "r²SCAN", "program": "dft", "energy_above_hull_meV_per_atom": 128, "band_gap_eV": 1.07, "magnetic_order": "ferromagnetic", "kind_of_order_is_decided_in_this_method": false}, "notes_on_the_results": {"notes": ["The valence top is in the majority spin, and the conduction bottom in the other.", "The remaining notes are on the crystal's structure and ground state.", "The crystal lies 128 meV per atom above another structure of this formula, one from the Materials Project in space group P-1.", "The magnetic order is undecided, since the lowest states are too close to rank with confidence.", "The gap depends on the order: in r²SCAN and on the same k-points, another state, with opposed spins and no net moment, has a gap that is 0.24 eV wider."]}, "run_times": {"this_property": ["HSE06 single point with band energies (13 atoms, 60 k-points, bands at 3 k-points, spin-polarised): 80 s on 16 vCPUs (Intel Xeon)."]}}